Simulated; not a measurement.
{"conductor": "Au (fcc)", "space_group": "Fm-3m (225)", "shape": "a free-standing (110) film", "atoms_in_the_bare_cut's_repeat": "Au5", "nominal_thickness_nm_at_r²SCAN's_lattice": 0.73, "series": ["The (110) films of Au (fcc)", "Conductors' bare films of about 0.7 nm in thickness"], "about": "The ballistic conductance counts the channels that are open along the current, with the atoms at rest. It's the most that this perfect periodic structure could pass, with ideal contacts, and isn't a resistivity: a real line conducts far less once it's longer than a mean free path, and roughness can scatter its surface's states most.", "method": "Plane-wave PAW DFT in VASP, in r²SCAN, PBEsol, RPBE and PBEsol+SOC, at 450 eV, with the datasets Au, about 15 Å of vacuum and no dipole correction. The structure is r²SCAN's, and in PBEsol and RPBE it's scaled evenly to that method's own bulk volume, without being relaxed again. PBEsol+SOC adds spin–orbit coupling to PBEsol's converged potential, without further self-consistency. The self-consistent run, which gives the work function, has a Gaussian smearing of 0.06 eV, and k-points that span 96 Å or more. In its fixed potential we took the bands and their slopes at 500 k-points in r²SCAN, on a mesh that is 2 times as fine near the Fermi level. Our own script then continued each level linearly across its cell of that mesh, found the chemical potential at 300 K, and averaged the number of open channels over the electrons' energies. The bulk's values are calculated likewise, along the same direction. The nominal thickness is that of a layer that holds the conductor's atoms at the bulk's mean volume for an atom. The excess energy is at 0 K, over as much of the bulk crystal as its atoms make. 1 fΩ m² is 10⁻¹⁵ Ω m², and one quantum is 77.5 µS.", "structure_found_by": "It's a flat cut through the crystal. It keeps r²SCAN's bulk lattice along its plane, in the shortest repeat. PBEsol relaxed all its atoms, both as cut and from a shaken start with no symmetry. The shaken one ended no lower, to within 4 meV, so r²SCAN then relaxed the other. Longer repeats and other packings weren't searched, so it needn't be the lowest form, and a real film might reconstruct or break up. r²SCAN's relaxation has 0.1 eV of smearing, and k-points that span 40 Å or more. With those it also tried a start with parallel moments and one with mixed signs. No moment of 0.1 μB stayed that lowers the cell by 3 meV, so the final runs start with no spin.", "tests": "Our sums gave free electrons' exact conductance within 1% in one, two and three dimensions, but they can miscount at a node or a small gap, usually upwards, unless the mesh there is very fine. Several metals' bulk conductances are within about 1% of those that a second code, our DFT code, gave by another method, and CoSi's and CuAl2's within 3%. A finer mesh moved most tested bulks' by at most about 1%. In seven films, of Cu, Ru, Mo, NiAl, MoP, CoSi and NbAs, a cutoff of 600 eV, 5 Å more vacuum, denser k-points or a finer mesh for the bands moved r²SCAN's conductance by at most 1.1%, its excess energy by 0.4% and its work function by 0.03 eV (0.7%). ", "lab_check": "The conductance hasn't been checked against measurements. The work functions missed our check, on 24 clean faces of ten elements, in films of 1.5 nm or more, against Derry, Kern and Worth's recommended values (as arXiv:1902.07811 quotes them). On average r²SCAN's were 0.28 eV (5.9%) off, PBEsol's 0.20 eV (4.2%) and RPBE's 0.41 eV (8.7%), mostly too low, where our mark was 5%. Their changes between faces were 38 to 43% off, against a mark of 35%, though about 89% had the right sign.", "results": {"r²SCAN": {"ballistic_conductance_along": {"[1-10]": {"in_quanta_of_2e2_over_h_per_nm_of_width": 8.94, "per_area_of_the_cross_section_per_fOhm_m2": 0.949, "the_bulk's_per_fOhm_m2": 0.902, "over_the_bulk's": 1.05, "quanta_with_the_chemical_potential_shifted_by_eV": {"-0.2": 8.73, "-0.1": 8.88, "+0.1": 8.98, "+0.2": 9.12}, "conductivity_over_the_bulk's_if_all_states_had_one_lifetime": 1.03}, "[001]": {"in_quanta_of_2e2_over_h_per_nm_of_width": 7.12, "per_area_of_the_cross_section_per_fOhm_m2": 0.756, "the_bulk's_per_fOhm_m2": 0.867, "over_the_bulk's": 0.871, "quanta_with_the_chemical_potential_shifted_by_eV": {"-0.2": 6.74, "-0.1": 6.95, "+0.1": 7.28, "+0.2": 7.44}, "conductivity_over_the_bulk's_if_all_states_had_one_lifetime": 0.731}}, "density_of_states_at_the_chemical_potential_per_eV_and_atom_of_the_conductor": 0.275, "the_bulk's_density_of_states": 0.27, "work_function_eV": 5.0, "excess_energy_eV_per_atom": 0.327, "excess_energy_per_nominal_surface_J_m2": 1.09}, "PBEsol": {"lengths_scaled_by": 0.9891, "ballistic_conductance_along": {"[1-10]": {"in_quanta_of_2e2_over_h_per_nm_of_width": 9.22, "per_area_of_the_cross_section_per_fOhm_m2": 0.99, "the_bulk's_per_fOhm_m2": 0.918, "over_the_bulk's": 1.08, "quanta_with_the_chemical_potential_shifted_by_eV": {"-0.2": 8.93, "-0.1": 9.06, "+0.1": 9.17, "+0.2": 9.13}, "conductivity_over_the_bulk's_if_all_states_had_one_lifetime": 1.03}, "[001]": {"in_quanta_of_2e2_over_h_per_nm_of_width": 7.18, "per_area_of_the_cross_section_per_fOhm_m2": 0.771, "the_bulk's_per_fOhm_m2": 0.883, "over_the_bulk's": 0.873, "quanta_with_the_chemical_potential_shifted_by_eV": {"-0.2": 6.69, "-0.1": 6.98, "+0.1": 7.28, "+0.2": 7.26}, "conductivity_over_the_bulk's_if_all_states_had_one_lifetime": 0.735}}, "density_of_states_at_the_chemical_potential_per_eV_and_atom_of_the_conductor": 0.295, "the_bulk's_density_of_states": 0.284, "work_function_eV": 5.08, "excess_energy_eV_per_atom": 0.365, "excess_energy_per_nominal_surface_J_m2": 1.24}, "RPBE": {"lengths_scaled_by": 1.0173, "ballistic_conductance_along": {"[1-10]": {"in_quanta_of_2e2_over_h_per_nm_of_width": 8.74, "per_area_of_the_cross_section_per_fOhm_m2": 0.913, "the_bulk's_per_fOhm_m2": 0.873, "over_the_bulk's": 1.05, "quanta_with_the_chemical_potential_shifted_by_eV": {"-0.2": 8.52, "-0.1": 8.68, "+0.1": 8.86, "+0.2": 8.99}, "conductivity_over_the_bulk's_if_all_states_had_one_lifetime": 1.03}, "[001]": {"in_quanta_of_2e2_over_h_per_nm_of_width": 6.96, "per_area_of_the_cross_section_per_fOhm_m2": 0.727, "the_bulk's_per_fOhm_m2": 0.839, "over_the_bulk's": 0.866, "quanta_with_the_chemical_potential_shifted_by_eV": {"-0.2": 6.53, "-0.1": 6.77, "+0.1": 7.15, "+0.2": 7.33}, "conductivity_over_the_bulk's_if_all_states_had_one_lifetime": 0.724}}, "density_of_states_at_the_chemical_potential_per_eV_and_atom_of_the_conductor": 0.3, "the_bulk's_density_of_states": 0.295, "work_function_eV": 4.83, "excess_energy_eV_per_atom": 0.211, "excess_energy_per_nominal_surface_J_m2": 0.68}, "PBEsol+SOC": {"lengths_scaled_by": 0.9891, "ballistic_conductance_along": {"[1-10]": {"in_quanta_of_2e2_over_h_per_nm_of_width": 9.29, "per_area_of_the_cross_section_per_fOhm_m2": 0.997, "the_bulk's_per_fOhm_m2": 0.917, "over_the_bulk's": 1.09, "quanta_with_the_chemical_potential_shifted_by_eV": {"-0.2": 8.97, "-0.1": 9.16, "+0.1": 9.34, "+0.2": 8.85}, "conductivity_over_the_bulk's_if_all_states_had_one_lifetime": 1.01}, "[001]": {"in_quanta_of_2e2_over_h_per_nm_of_width": 6.49, "per_area_of_the_cross_section_per_fOhm_m2": 0.696, "the_bulk's_per_fOhm_m2": 0.883, "over_the_bulk's": 0.788, "quanta_with_the_chemical_potential_shifted_by_eV": {"-0.2": 6.12, "-0.1": 6.39, "+0.1": 6.49, "+0.2": 6.54}, "conductivity_over_the_bulk's_if_all_states_had_one_lifetime": 0.619}}, "density_of_states_at_the_chemical_potential_per_eV_and_atom_of_the_conductor": 0.318, "the_bulk's_density_of_states": 0.3}}, "agreement_on_the_conductance_per_area": {"[1-10]": {"range_across_methods_as_percent_of_their_mean": 9, "it_is": "above the bulk's in every method"}, "[001]": {"range_across_methods_as_percent_of_their_mean": 10, "it_is": "below the bulk's in every method"}}, "inside_the_film": {"about": "In r²SCAN. The shares of the conductance along [1-10] weigh each state by its projections on the atoms' spheres, which favour d orbitals.", "layers": 5, "spacings_of_the_top_layers_in_the_bulk_and_here_A": [[1.459, 1.29], [1.459, 1.534], [1.459, 1.534]], "percent_of_the_conductance_by_layer_from_the_top": [["Au", 20.0], ["Au", 20.3], ["Au", 19.4], ["Au", 20.3], ["Au", 20.0]]}, "structure_in_r²SCAN": {"repeat_A": [[2.9184, 0.0, 0.0], [0.0, 4.1272, 0.0]], "currents'_directions": {"[1-10]": [1.0, 0.0, 0.0], "[001]": [0.0, 1.0, 0.0]}, "atoms_A": [["Au", 0.0, 0.0, 7.576], ["Au", 1.459, 2.064, 8.866], ["Au", 0.0, 0.0, 10.4], ["Au", 1.459, 2.064, 11.934], ["Au", 0.0, 0.0, 13.224]]}, "run_times": ["r²SCAN relaxation of a bulk crystal, in VASP, 2 runs (1 atoms): 11 to 29 s each on 16 vCPUs (AMD EPYC, Intel Xeon).", "r²SCAN bands of a bulk crystal, in VASP (1 atoms): 140 s on 16 vCPUs (AMD EPYC).", "PBEsol relaxation of a bulk crystal, in VASP, 2 runs (1 atoms): 5 to 12 s each on 16 vCPUs (AMD EPYC).", "PBEsol bands of a bulk crystal, in VASP (1 atoms): 50 s on 16 vCPUs (AMD EPYC).", "RPBE relaxation of a bulk crystal, in VASP, 2 runs (1 atoms): 8 to 11 s each on 16 vCPUs (AMD EPYC).", "RPBE bands of a bulk crystal, in VASP (1 atoms): 76 s on 16 vCPUs (Intel Xeon).", "PBEsol bands with spin–orbit coupling of a bulk crystal, in VASP (1 atoms): 169 s on 16 vCPUs (Intel Xeon).", "PBEsol relaxation of a film, in VASP, 2 runs (5 atoms): 74 to 105 s each on 16 vCPUs (AMD EPYC, Intel Xeon).", "r²SCAN relaxation of a film, in VASP (5 atoms): 258 s on 16 vCPUs (Intel Xeon).", "r²SCAN single point of a film, in VASP, 2 runs (5 atoms): 137 to 298 s each on 16 vCPUs (AMD EPYC).", "r²SCAN bands of a film, in VASP (5 atoms): 1,037 s on 16 vCPUs (Intel Xeon).", "r²SCAN single point of a bulk crystal, in VASP (1 atoms): 349 s on 16 vCPUs (AMD EPYC).", "PBEsol bands of a film, in VASP (5 atoms): 515 s on 16 vCPUs (AMD EPYC).", "PBEsol single point of a bulk crystal, in VASP (1 atoms): 70 s on 16 vCPUs (AMD EPYC).", "RPBE bands of a film, in VASP (5 atoms): 538 s on 16 vCPUs (AMD EPYC).", "RPBE single point of a bulk crystal, in VASP (1 atoms): 87 s on 16 vCPUs (AMD EPYC).", "PBEsol bands with spin–orbit coupling of a film, in VASP (5 atoms): 1,067 s on 16 vCPUs (AMD EPYC)."]}